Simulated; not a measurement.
{"formula": "Na2ZnCl4", "space_group": "Pnma", "property": "surface energy and band edges", "of": {"face": "(1 0 0)", "termination": "Na, with 2 Cl at 0.88 Å beneath it as cut"}, "method": {"name": "r²SCAN on a slab, with HSE06 for the band edges that are marked so", "program": "our DFT code", "known_error": "In our tests on ten faces, ionisation energies were on average 0.4 eV off in HSE06 and 0.8 in r²SCAN, and up to 1.1 and 1.7 too low (MgO), and seven faces' affinities 0.3 and 0.4 eV off on average, and up to 0.9 and 1.2; the surface energy is untested."}, "notes": ["The cut breaks 11.7 Na–Cl (2.84 to 2.87 Å) bonds per nm², for the two new faces together.", "The slab is bare and stoichiometric. A learned potential (PET-OMat) chose its cut and starting positions, from which r²SCAN relaxed it, with its middle held. A reconstruction may have been missed.", "The remaining notes are on the crystal's structure and ground state.", "The gap of a halide in r²SCAN is typically 25 to 35% too narrow, by our tests."], "caution": "The crystal's structure or ground state is in some doubt; see the notes after the results.", "structure": {"cell": {"a": 13.672, "b": 8.025, "c": 6.385}, "sites": [["Na", "4a", 0, 0, 0], ["Na", "4c", 0.23, 0.25, 0.4912], ["Zn", "4c", 0.4085, 0.25, 0.9116], ["Cl", "4c", 0.0623, 0.25, 0.7322], ["Cl", "4c", 0.4085, 0.25, 0.2626], ["Cl", "8d", 0.1656, 0.5255, 0.2595]], "relaxed_in": "r²SCAN", "starting_structure": "a calculated one from the Materials Project", "slab": {"atoms": 56, "thickness_A": 27.3, "surface_cell": {"a": 6.39, "b": 8.03, "gamma": 90.0}}}, "values": {"surface_energy_J_per_m2": 0.22, "ionisation_energy_eV": 7.21, "electron_affinity_eV": 1.86, "ionisation_energy_hse06_eV": 7.83, "electron_affinity_hse06_eV": 1.69, "gap_at_face_eV": 5.35, "tensile_surface_stress_averaged_over_directions_N_per_m": -0.3, "outer_atoms_move_out_from_slab_middle_A": {"Na": -0.62}}, "ground_state": {"method": "r²SCAN", "program": "our DFT code", "energy_above_hull_meV_per_atom": 0, "magnetic_order": "none"}, "notes_on_the_results": {"notes": ["The remaining notes are on the crystal's structure and ground state.", "Only estimates put some other structures of this formula higher, so one may still be lower. They rest partly on a stored DFT result in ABINIT's r²SCAN, shifted by a fit to the scale of our DFT code's r²SCAN, and partly on structures that a learned potential relaxed, and DFT didn't."]}, "run_times": {"this_property": ["The learned potential PET-OMat, first guess at the structure, which DFT may not use (28 atoms): 9 s on 4 vCPUs (Intel Xeon).", "The learned potential PET-OMat, screening and relaxations of candidate slabs, 3 runs (at most 128 atoms): from 2.0 min (1 face) to 9.0 min (13 faces) on 16 vCPUs, summing to 14 min.", "Our DFT code, r²SCAN relaxation in a fixed cell, 8 runs (cell with vacuum): from 18 s (28 atoms, 6 k-points, 6 steps) to 3.2 min (168 atoms, 4 k-points, 5 steps) on 16 vCPUs, summing to 10 min.", "Our DFT code, r²SCAN single point, 7 runs: from 25 s (28 atoms, 24 k-points) to 48 s (28 atoms, 12 k-points, cell with vacuum) on 4 vCPUs (AMD EPYC), summing to 3.8 min.", "Our DFT code, r²SCAN single point, 10 runs: from 13 s (56 atoms, 12 k-points) to 2.0 min (168 atoms, 4 k-points, cell with vacuum) on 16 vCPUs (AMD EPYC), summing to 8.5 min.", "Our DFT code, r²SCAN single point with band energies, 4 runs (cell with vacuum): from 46 s (56 atoms, 12 k-points, bands at 16 k-points) to 6.3 min (168 atoms, 4 k-points, bands at 12 k-points) on 16 vCPUs (AMD EPYC), summing to 12 min.", "Our DFT code, r²SCAN single point with band energies, 2 runs (28 atoms, bands at 1 k-point): 15 s (8 k-points) and 18 s (18 k-points) on 4 vCPUs (AMD EPYC).", "Our DFT code, HSE06 single point, 5 runs: from 20 s (28 atoms, 8 k-points) to 2.1 min (112 atoms, 1 k-point, cell with vacuum) on 16 vCPUs (AMD EPYC), summing to 4.7 min.", "Together these used 14 vCPU-hours.", "These runs were for 4 cuts of its faces together."]}}